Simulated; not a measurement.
{"formula": "Gd3NiPdAgIn3", "space_group": "P-6", "property": "plasma frequency and Fermi velocity", "method": {"name": "r²SCAN", "program": "The DFT code and BoltzTraP2 26.3.1", "known_error": "In our tests on 28 metals, its plasma frequencies missed the measured ones by 13% in the median and were mostly too high, most of all in the magnets Fe and FeSn, at 1.7 and 2.6 times the measured."}, "notes": ["BoltzTraP2 interpolated the bands from 126 irreducible k-points. The sums over the Fermi surface are at 300 K, without spin–orbit coupling. The plasma frequency is Drude's, unscreened. All electrons are taken to have one mean free path λ, which isn't calculated. Correlations that make electrons heavier are left out.", "These are the figures of the magnetic order that is given, and can change much with that order.", "The remaining notes are on the crystal's structure and ground state.", "r²SCAN can choose the wrong magnetic order in a metal."], "structure": {"cell": {"a": 7.673, "c": 3.892}, "sites": [["Gd", "3j", 0.0129, 0.4109, 0], ["Ni", "1a", 0, 0, 0], ["Pd", "1d", "1/3", "2/3", 0.5], ["Ag", "1f", "2/3", "1/3", 0.5], ["In", "3k", 0.2451, 0.2431, 0.5]], "relaxed_in": "r²SCAN", "starting_structure": "a calculated one from the Open Quantum Materials Database"}, "values": {"plasma_frequency_eV": 3.39, "rms_fermi_velocity_1e5_m_per_s": 3.74, "resistivity_times_mean_free_path_1e-16_ohm_m2": 18.4, "lowest_plasma_frequency_eV": 2.73, "highest_plasma_frequency_eV": 4.42, "resistivity_times_mean_free_path_along_best_axis_1e-16_ohm_m2": 10.8, "resistivity_times_mean_free_path_along_worst_axis_1e-16_ohm_m2": 28.4, "spin_polarisation_of_current_percent": -10}, "ground_state": {"method": "r²SCAN", "program": "dft", "energy_above_hull_meV_per_atom": 0, "magnetic_order": "ferromagnetic"}, "notes_on_the_results": {"notes": ["The plasma frequency is 2.73 eV in the ab plane and 4.42 along c, with a root mean square of 3.39.", "The resistivity times λ is 28.4 × 10⁻¹⁶ Ω m² in the ab plane and 10.8 along c, with a harmonic mean of 18.4.", "The mean plasma frequency is 2.27 eV for the majority spin and 2.51 eV for the minority spin, which add in squares. In these sums the two spins have 0.26 and 0.43 states per eV and atom, with root-mean-square velocities of 4.06 and 3.53 × 10⁵ m/s. With one relaxation time, the current's spin polarisation is 10%, in favour of the minority spin."]}, "run_times": {"this_property": ["r²SCAN single point with band energies, 3 runs (9 atoms, 624 k-points, spin-polarised): from 28 s (bands at 56 k-points) to 6.3 min (bands at 320 k-points) on 16 vCPUs (Intel Xeon), summing to 9.2 min.", "BoltzTraP2, band interpolation and Boltzmann transport, 2 runs (9 atoms, 12 bands): 6 s (56 irreducible k-points) and 7 s (126 irreducible k-points) on 4 vCPUs (AMD EPYC).", "Together these used 2.5 vCPU-hours."]}}